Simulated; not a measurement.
{"formula": "Sr4Fe3MoO12", "space_group": "P4/mmm", "property": "electronic permittivity and Born charges", "method": {"name": "HSE06 perturbation theory, with the ions held, on the structure from r²SCAN+U (U = 2.5 eV on Fe and 2.7 eV on Mo), in its magnetic order", "program": "dft", "known_error": "In our tests of HSE06 on 15 magnetic insulators, beside four in which it gave no value or didn't finish, the electronic permittivity was typically 6% from the measured one, and no crystal's mean error was much over 10%, except in two compounds of Eu, whose values were 20 and 51% too high."}, "notes": ["The indices and the reflectance, at normal incidence, hold well below the gap and above the vibrations, and the polarisability is by Clausius and Mossotti's relation. A single permittivity is a mean over directions, and the single index and the reflectance follow from the mean electronic permittivity. The principal indices are listed lowest first, and the birefringence is their spread.", "Tensors have x along a and y in the plane of a and b, and a Born tensor is that of the atom at its site's listed position, with a row for each direction of the field. An element's sites are numbered in the structure's order.", "The remaining notes are on the crystal's structure and ground state.", "In our tests on oxides, the gap in r²SCAN with a U missed measured ones by 0.5 eV on average, and was about as often too wide as too narrow.", "r²SCAN+U can choose the wrong magnetic order, or give one to a crystal that really has none."], "caution": "Some of these results are doubtful; see the notes after them.", "values": {"electronic_permittivity": 6.77, "refractive_index": 2.6, "principal_refractive_indices": [2.346, 2.72, 2.72], "birefringence": 0.373, "reflectance_below_the_gap": 0.198, "electronic_polarisability_Å3_per_formula_unit": 37.9, "electronic_permittivity_tensor": [[7.4, 0, 0], [0, 7.4, 0], [0, 0, 5.51]], "born_charges_e": [{"site": "Sr", "mean": 2.56, "tensor": [[3.13, 0, 0], [0, 1.98, 0], [0, 0, 2.56]]}, {"site": "Fe1", "mean": 5.45, "tensor": [[5.77, 0, 0], [0, 5.77, 0], [0, 0, 4.8]]}, {"site": "Fe2", "mean": 5.18, "tensor": [[5.17, 0, 0], [0, 5.17, 0], [0, 0, 5.2]]}, {"site": "Fe3", "mean": 4.59, "tensor": [[4.47, 0, 0], [0, 4.47, 0], [0, 0, 4.81]]}, {"site": "Mo", "mean": 8.71, "tensor": [[8.77, 0, 0], [0, 8.77, 0], [0, 0, 8.6]]}, {"site": "O1", "mean": -3.13, "tensor": [[-2.49, 0, 0], [0, -2.49, 0], [0, 0, -4.4]]}, {"site": "O2", "mean": -2.75, "tensor": [[-1.5, 0, 0], [0, -1.5, 0], [0, 0, -5.26]]}, {"site": "O3", "mean": -2.63, "tensor": [[-3.0, -1.56, 0], [-1.56, -3.0, 0], [0, 0, -1.88]]}, {"site": "O4", "mean": -2.97, "tensor": [[-3.61, -1.83, 0], [-1.83, -3.61, 0], [0, 0, -1.7]]}]}, "structure": {"cell": {"a": 5.517, "c": 7.929}, "sites": [["Sr", "4i", 0, 0.5, 0.236], ["Fe", "1a", 0, 0, 0], ["Fe", "1b", 0, 0, 0.5], ["Fe", "1c", 0.5, 0.5, 0], ["Mo", "1d", 0.5, 0.5, 0.5], ["O", "2g", 0, 0, 0.2476], ["O", "2h", 0.5, 0.5, 0.2606], ["O", "4j", 0.2577, 0.2577, 0], ["O", "4k", 0.2565, 0.2565, 0.5]], "relaxed_in": "r²SCAN+U (U = 2.5 eV on Fe and 2.7 eV on Mo)", "starting_structure": "a calculated one from the Materials Project"}, "ground_state": {"method": "r²SCAN+U", "program": "dft", "energy_above_hull_meV_per_atom": 8, "magnetic_order": "ferrimagnetic"}, "notes_on_the_results": {"notes": ["Where the gap without exact exchange is narrow or closed, as it is here, HSE06's electronic permittivity can be far off.", "The structure's stability wasn't tested in HSE06. In r²SCAN+U a vibration at Γ is imaginary, at 133i cm⁻¹."]}, "run_times": {"this_property": ["HSE06 single point (20 atoms, 36 k-points, spin-polarised): 2.2 min on 16 vCPUs (AMD EPYC).", "HSE06 DFPT permittivity and Born charges with their ground state (20 atoms, 36 k-points, 800-point k-mesh for the field's response in a reduced basis, 18-point k-mesh for the exact exchange in that response, spin-polarised): 52 min on 32 vCPUs (AMD EPYC).", "Together these used 28 vCPU-hours."]}}